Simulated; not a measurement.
{"formula": "SrV2O6", "space_group": "C2/c", "property": "refractive index and optical absorption", "method": {"name": "r²SCAN by independent particles, moved to HSE06's gap, without excitons, local fields, phonons or spin–orbit coupling", "program": "dft", "known_error": "In our tests on 54 crystals with direct gaps over 1.2 eV, it missed the refractive index measured below the gap by 3% on average, while Abbe numbers were about a quarter too high, and absorption near the edge was often only half the measured."}, "notes": ["The onsets share the error of HSE06's gap. In our tests on 35 oxides of early transition metals to which it gave over 4 eV, HSE06's gap was always wider than the measured one, mostly an edge of absorption, by 1.0 eV on average.", "Coordinates of k are in the reciprocal axes of the conventional cell.", "The remaining notes are on the crystal's structure and ground state.", "In our tests on thirteen oxides of pentavalent V, the gap in r²SCAN was from 13% narrower than the measured one to 30% wider, and more often wider."], "structure": {"cell": {"a": 10.845, "b": 10.483, "c": 5.916, "beta": 109.01}, "sites": [["Sr", "4e", 0, 0.1231, 0.25], ["V", "8f", 0.2013, 0.4263, 0.2308], ["O", "8f", 0.1366, 0.0597, 0.6651], ["O", "8f", 0.1408, 0.4942, 0.45], ["O", "8f", 0.1598, 0.2757, 0.2019]], "relaxed_in": "r²SCAN", "starting_structure": "a calculated one from the Alexandria database"}, "values": {"refractive_index_at_long_wavelengths": 1.85, "electronic_permittivity": 3.41, "refractive_index_at_589_nm": 1.9, "refractive_index_at_589_nm_by_polarisation": {"at 14° from c": 1.85, "at 33° from a": 1.89, "along b": 1.94}, "birefringence_at_long_wavelengths": 0.09, "birefringence_at_589_nm": 0.091, "abbe_number": 23, "onset_of_direct_absorption_at_1_per_μm_eV": 4.85, "onset_above_band_gap_eV": 0.06, "onset_of_direct_absorption_at_10_per_μm_eV": 4.98, "direct_absorption_at_589_nm_per_μm": 0, "efficiency_of_an_ideal_solar_cell_0.5_μm_thick_by_direct_absorption_percent": 0.0}, "ground_state": {"method": "r²SCAN", "program": "dft", "energy_above_hull_meV_per_atom": 22, "magnetic_order": "none"}, "notes_on_the_results": {"notes": ["Every transition is moved up by 1.20 eV, which makes the least direct gap 4.85 eV, as in HSE06. The band gap in HSE06 is 4.79 eV, and without phonons nothing is absorbed between the two.", "The transition across r²SCAN's least direct gap, at a point near k = (0.14, 0, 0.43), is weak: its Kane energy 2|p|²/m is 0.20 eV, as a mean over polarisations. The first transition at that point whose mean Kane energy is 1 eV or more lies 0.83 eV higher.", "The polarisations' onsets lie close together: their spread, from where one reaches 1 per μm to where all do, is 0.07 eV.", "Up to 12 eV, the mean ε₂, smoothed, has 5 peaks, of which the lowest in energy and the most prominent are 4.7 at 5.6 eV, 4.0 at 8.2 eV, 4.8 at 8.9 eV and 2.9 at 10.4 eV.", "The remaining notes are on the crystal's structure and ground state.", "The crystal lies 22 meV per atom above another structure of this formula, a measured one (COD 1540209) in space group Pnma."]}, "run_times": {"this_property": ["HSE06 single point with band energies (18 atoms, 18 k-points, bands at 3 k-points): 18 s on 16 vCPUs (AMD EPYC).", "r²SCAN single point with independent-particle optics, 2 runs (18 atoms, 60 k-points): 20 s (1 k-point for the optics, 65 empty bands) and 5.5 min (94 empty bands) on 4 vCPUs (AMD EPYC).", "Together these used 28 vCPU-minutes."]}}